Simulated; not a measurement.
{"formula": "Ag2Sn3I8", "space_group": "C2/m", "property": "electric field gradients and quadrupole couplings", "method": {"name": "r²SCAN+rVV10", "program": "dft", "known_error": "In our tests on 74 crystals, 83 quadrupole couplings of various elements lay typically 10% from the measured ones, and within 25% four times in five, though small ones can be far off."}, "notes": ["The gradients are for atoms at rest. Vzz is the tensor's principal value of largest size. A coupling is the size of eQVzz/h, for the isotope's tabulated quadrupole moment Q (Stone, IAEA, INDC(NDS)-0833, 2021). A site's number counts its element's sites in the structure's order.", "Spin–orbit coupling is left out, which can move the gradients at and beside Sn and I. In our tests it moved some heavy elements' by next to nothing, and Bi's in Bi₂Se₃ by over half.", "The remaining notes are on the crystal's structure and ground state.", "r²SCAN+rVV10 puts Cu's and Ag's filled d levels too high, so such a compound's gap is typically 1 to 2 eV too narrow, and can close.", "With spin–orbit coupling a gap in r²SCAN+rVV10 is usually too narrow, so it needn't be nearer the real one than the gap without."], "caution": "Some of these results are doubtful; see the notes after them.", "structure": {"cell": {"a": 15.082, "b": 9.041, "c": 7.847, "beta": 110.45}, "sites": [["Ag", "4i", 0.3954, 0, 0.9343], ["Sn", "2a", 0, 0, 0], ["Sn", "4h", 0, 0.2484, 0.5], ["I", "4i", 0.1341, 0, 0.7612], ["I", "4i", 0.3689, 0, 0.2652], ["I", "8j", 0.1317, 0.2401, 0.2619]], "relaxed_in": "r²SCAN+rVV10", "starting_structure": "a calculated one from the Alexandria database"}, "values": {"sites": {"Ag": {"Vzz_1e21_V_per_m2": 12.8, "asymmetry": 0.02}, "Sn1": {"Vzz_1e21_V_per_m2": 1.44, "asymmetry": 0.29}, "Sn2": {"Vzz_1e21_V_per_m2": -0.97, "asymmetry": 0.98}, "I1": {"Vzz_1e21_V_per_m2": 5.09, "asymmetry": 0.3, "Vzz_axis": "at 49° to its shortest bond (to Sn)", "isotope": "127I", "quadrupole_coupling_size_MHz": 84.7, "highest_NQR_line_MHz": 25.0}, "I2": {"Vzz_1e21_V_per_m2": -12.5, "asymmetry": 0.98, "isotope": "127I", "quadrupole_coupling_size_MHz": 208, "highest_NQR_line_MHz": 55.1}, "I3": {"Vzz_1e21_V_per_m2": 13.5, "asymmetry": 0.72, "Vzz_axis": "at 26° to its shortest bond (to Ag)", "isotope": "127I", "quadrupole_coupling_size_MHz": 225, "highest_NQR_line_MHz": 62.3}}}, "ground_state": {"method": "r²SCAN+rVV10", "program": "dft", "energy_above_hull_meV_per_atom": 20, "magnetic_order": "none"}, "notes_on_the_results": {"notes": ["By Löwdin's projections, I1's p orbital along the axis of Vzz holds 1.75 electrons, and the two across it 1.75 each on average; I2's p orbital along the axis of Vzz holds 1.83 electrons, and the two across it 1.72 each on average; I3's p orbital along the axis of Vzz holds 1.72 electrons, and the two across it 1.78 each on average. These counts move charge from anions to cations, so they compare only between sites with like neighbours, and to about 0.03 electron. In our tests an imbalance of under 0.2 electron followed the gradient poorly.", "Where the asymmetry is near 1, Vzz's sign and axis say little."]}, "run_times": {"this_property": ["r²SCAN+rVV10 single point with electric field gradients (13 atoms, 80 k-points): 18 s on 16 vCPUs (Intel Xeon).", "r²SCAN+rVV10 single point (13 atoms, 80 k-points): 31 s on 16 vCPUs (Intel Xeon).", "Together these used 13 vCPU-minutes."]}}